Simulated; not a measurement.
{"formula": "C8H8DyNO9", "space_group": "P-1", "property": "electric field gradients and quadrupole couplings", "method": {"name": "r²SCAN+rVV10", "program": "our DFT code", "known_error": "In our tests on 74 crystals, 83 quadrupole couplings of various elements lay typically 10% from the measured ones, and within 25% four times in five, though small ones can be far off."}, "notes": ["The gradients are for atoms at rest. Vzz is the tensor's principal value of largest size. A coupling is the size of eQVzz/h, for the isotope's tabulated quadrupole moment Q (Stone, IAEA, INDC(NDS)-0833, 2021). A site's number counts its element's sites in the structure's order.", "Our tests had no ²H, and no ¹⁴N in a molecule. Where water or a CH₃, NH₃ or NH₄ group turns, a measured coupling is an average, and can be far smaller.", "Any hyperfine field from the 4f moments of Dy is left out.", "The remaining notes are on the crystal's structure and ground state.", "Dy is calculated as trivalent, with its 4f electrons held in the core, so their moment and levels are left out. Its PAW file is pslibrary's, regenerated with an added f projector that was set by agreement with VASP.", "The gap in r²SCAN+rVV10 is usually too narrow, but the 4f levels that are left out, above all Pr's and Tb's, can really lie inside a wide gap, and make the real one narrower still."], "caution": "Some of these results are doubtful; see the notes after them.", "values": {"sites": {"N": {"Vzz_1e21_V_per_m2": -3.1, "asymmetry": 0.88, "Vzz_axis": "at 88° to the line to its nearest atom, an H", "isotope": "14N", "quadrupole_coupling_size_MHz": 1.53, "highest_NQR_line_MHz": 1.49}, "H1": {"Vzz_1e21_V_per_m2": 3.41, "asymmetry": 0.1, "isotope": "2H", "quadrupole_coupling_size_MHz": 0.236, "highest_NQR_line_MHz": 0.183}, "H2": {"Vzz_1e21_V_per_m2": 2.98, "asymmetry": 0.07, "isotope": "2H", "quadrupole_coupling_size_MHz": 0.206, "highest_NQR_line_MHz": 0.158}, "H3": {"Vzz_1e21_V_per_m2": 3.62, "asymmetry": 0.12, "isotope": "2H", "quadrupole_coupling_size_MHz": 0.25, "highest_NQR_line_MHz": 0.196}, "H4": {"Vzz_1e21_V_per_m2": 2.82, "asymmetry": 0.03, "isotope": "2H", "quadrupole_coupling_size_MHz": 0.195, "highest_NQR_line_MHz": 0.148}, "H5": {"Vzz_1e21_V_per_m2": 2.83, "asymmetry": 0.08, "isotope": "2H", "quadrupole_coupling_size_MHz": 0.195, "highest_NQR_line_MHz": 0.15}, "H6": {"Vzz_1e21_V_per_m2": 2.66, "asymmetry": 0.14, "isotope": "2H", "quadrupole_coupling_size_MHz": 0.184, "highest_NQR_line_MHz": 0.144}, "H7": {"Vzz_1e21_V_per_m2": 4.19, "asymmetry": 0.11, "isotope": "2H", "quadrupole_coupling_size_MHz": 0.289, "highest_NQR_line_MHz": 0.225}, "H8": {"Vzz_1e21_V_per_m2": 3.56, "asymmetry": 0.13, "isotope": "2H", "quadrupole_coupling_size_MHz": 0.246, "highest_NQR_line_MHz": 0.193}, "Dy": {"Vzz_1e21_V_per_m2": null}, "C1": {"Vzz_1e21_V_per_m2": 2.23, "asymmetry": 0.22}, "C2": {"Vzz_1e21_V_per_m2": 4.26, "asymmetry": 0.08}, "C3": {"Vzz_1e21_V_per_m2": -3.54, "asymmetry": 0.85}, "C4": {"Vzz_1e21_V_per_m2": 1.06, "asymmetry": 0.93}, "C5": {"Vzz_1e21_V_per_m2": 2.57, "asymmetry": 1.0}, "C6": {"Vzz_1e21_V_per_m2": 3.86, "asymmetry": 0.42}, "C7": {"Vzz_1e21_V_per_m2": 3.74, "asymmetry": 0.29}, "C8": {"Vzz_1e21_V_per_m2": 3.76, "asymmetry": 0.27}, "O1": {"Vzz_1e21_V_per_m2": -13.3, "asymmetry": 0.72, "isotope": "17O", "quadrupole_coupling_size_MHz": 8.2, "highest_NQR_line_MHz": 2.27}, "O2": {"Vzz_1e21_V_per_m2": -12.3, "asymmetry": 0.45, "isotope": "17O", "quadrupole_coupling_size_MHz": 7.64, "highest_NQR_line_MHz": 2.21}, "O3": {"Vzz_1e21_V_per_m2": -15.1, "asymmetry": 0.76, "isotope": "17O", "quadrupole_coupling_size_MHz": 9.32, "highest_NQR_line_MHz": 2.56}, "O4": {"Vzz_1e21_V_per_m2": -12.6, "asymmetry": 0.77, "isotope": "17O", "quadrupole_coupling_size_MHz": 7.8, "highest_NQR_line_MHz": 2.14}, "O5": {"Vzz_1e21_V_per_m2": -13.4, "asymmetry": 0.49, "isotope": "17O", "quadrupole_coupling_size_MHz": 8.31, "highest_NQR_line_MHz": 2.39}, "O6": {"Vzz_1e21_V_per_m2": -10.8, "asymmetry": 0.75, "isotope": "17O", "quadrupole_coupling_size_MHz": 6.71, "highest_NQR_line_MHz": 1.85}, "O7": {"Vzz_1e21_V_per_m2": -12.6, "asymmetry": 0.93, "isotope": "17O", "quadrupole_coupling_size_MHz": 7.78, "highest_NQR_line_MHz": 2.08}, "O8": {"Vzz_1e21_V_per_m2": -11.3, "asymmetry": 0.62, "isotope": "17O", "quadrupole_coupling_size_MHz": 7.02, "highest_NQR_line_MHz": 1.98}, "O9": {"Vzz_1e21_V_per_m2": -12.7, "asymmetry": 0.39, "isotope": "17O", "quadrupole_coupling_size_MHz": 7.88, "highest_NQR_line_MHz": 2.3}}}, "structure": {"cell": {"a": 6.383, "b": 9.521, "c": 9.585, "alpha": 72.32, "beta": 78.04, "gamma": 80.44}, "sites": [["N", "2i", 0.2311, 0.0539, 0.4556], ["H", "2i", 0.058, 0.3545, 0.7105], ["H", "2i", 0.0186, 0.4046, 0.3397], ["H", "2i", 0.0342, 0.248, 0.8666], ["H", "2i", 0.1008, 0.3344, 0.0998], ["H", "2i", 0.1163, 0.2111, 0.5677], ["H", "2i", 0.2654, 0.9817, 0.555], ["H", "2i", 0.2747, 1.0053, 0.8047], ["H", "2i", 0.298, 0.8402, 0.8175], ["Dy", "2i", 0.4111, 0.7116, 0.2004], ["C", "2i", 0.091, 0.2955, 0.3342], ["C", "2i", 0.1374, 0.2549, 0.2023], ["C", "2i", 0.143, 0.1912, 0.4599], ["C", "2i", 0.2258, 0.1132, 0.1977], ["C", "2i", 0.272, 0.0046, 0.331], ["C", "2i", 0.2668, 0.0742, 0.0562], ["C", "2i", 0.382, 0.4828, 0.5178], ["C", "2i", 0.4462, 0.5597, 0.9394], ["O", "2i", 0.0514, 0.6944, 0.2095], ["O", "2i", 0.262, 0.5535, 0.4265], ["O", "2i", 0.2642, 0.9376, 0.7495], ["O", "2i", 0.2787, 0.1806, 0.9355], ["O", "2i", 0.2863, 0.9416, 0.055], ["O", "2i", 0.3292, 0.3853, 0.6373], ["O", "2i", 0.3476, 0.871, 0.3451], ["O", "2i", 0.3806, 0.6825, 0.9659], ["O", "2i", 0.4333, 0.5249, 0.8261]], "relaxed_in": "r²SCAN+rVV10", "starting_structure": "a measured one from the Crystallography Open Database"}, "ground_state": {"method": "r²SCAN+rVV10", "program": "our DFT code", "energy_above_hull_meV_per_atom": 113, "magnetic_order_without_4f_moments": "none"}, "notes_on_the_results": {"notes": ["In 10²¹ V/m², Vzz comes out as +5.66 (asymmetry 0.62) at Dy. That isn't given as a value, since the 4f electrons are frozen as a round shell, which leaves out their own gradient.", "By Löwdin's projections, N's p orbital along the axis of Vzz holds 1.45 electrons, and the two across it 1.26 each on average. These counts move charge from anions to cations, so they compare only between sites with like neighbours, and to about 0.03 electron. In our tests an imbalance of under 0.2 electron followed the gradient poorly.", "Where the asymmetry is near 1, Vzz's sign and axis say little."]}, "run_times": {"this_property": ["Our DFT code, r²SCAN+rVV10 single point with electric field gradients (54 atoms, 72 k-points): 31 s on 16 vCPUs (AMD EPYC).", "Our DFT code, r²SCAN+rVV10 single point (54 atoms, 72 k-points): 49 s on 16 vCPUs (AMD EPYC).", "Together these used 21 vCPU-minutes."]}}